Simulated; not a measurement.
{"formula": "Ca6Zn5Ge", "space_group": "Cmmm", "property": "orbital make-up of the electronic states", "method": {"name": "r²SCAN, with Löwdin's projections of the states", "program": "our DFT code", "known_error": "In our tests on 61 crystals, our DFT code and VASP agreed within 0.05 eV on a centre and 1 point on a share nine times in ten, but another choice of orbitals often changes a share by 10 to 60% of itself, and typically moves a centre by 0.1 eV, or by 0.3 for an early metal's d and 0.7 for a metal's p."}, "notes": ["Our DFT code projects the states on free atoms' orbitals, made orthogonal by Löwdin's method, and our own script averages over energy, so counts and shares are approximate.", "A shell's centre is the mean energy of the middle 80% of its filled states, over all its element's atoms, and its marks are the means around their 10% and 90% points. Its count includes its share of the bonds, so a formally empty shell has one too.", "In our tests against measurement (in arXiv:1505.05245 and arXiv:2007.11150), r²SCAN put the d states of Zn and Cd 1.6 to 3.2 eV too high.", "Energies are from the Fermi level, and states are counted down to −17 eV. A shell may have gaps between its marks, so its centre is a mean and needn't be a level. Weight in a distant band can pull a mark far out, and the centre too.", "Densities of states are of both spins, and are converged to about 5%, except beside narrow peaks and in dips. Those at the Fermi level are averaged over about 0.1 eV, so beside a steep edge they take in its tail.", "The empty d shell of Ca is projected on for the shares, and not for the counts.", "The d shell of Ca is wide enough to take in part of the neighbours' states, so its weight at the Fermi level can be too high."], "caution": "Some of these results are doubtful; see the notes after them.", "values": {"filled_shells": {"Zn 3d": {"electrons_per_atom": 10.0, "centre_eV": -7.23, "lower_mark_eV": -7.4, "upper_mark_eV": -7.1}, "Ge 4s": {"electrons_per_atom": 1.8, "centre_eV": -8.01, "lower_mark_eV": -8.4, "upper_mark_eV": -4.9}, "Ge 4p": {"electrons_per_atom": 4.2, "centre_eV": -1.64, "lower_mark_eV": -3.3, "upper_mark_eV": -0.7}}, "states_at_the_fermi_level_per_eV_per_atom": 0.46, "mean_states_per_eV_per_atom_in_ranges_from_the_fermi_level": {"−1.5 to 0 eV": 0.55, "−0.3 to 0 eV": 0.56, "0 to 0.3 eV": 0.5, "0 to 1.5 eV": 0.45}, "shares_at_the_fermi_level_percent": {"Ca 3d": 51, "Ge 4p": 4, "the rest": 44}, "states_at_the_fermi_level_per_eV_per_atom_of_its_element": {"Ca 3d": 0.47, "Zn 3d": 0.004, "Ge 4s": 0.023, "Ge 4p": 0.24}}, "structure": {"cell": {"a": 5.14, "b": 15.48, "c": 7.295}, "sites": [["Ca", "4k", 0, 0, 0.2539], ["Ca", "8n", 0, 0.3355, 0.2495], ["Zn", "2b", 0.5, 0, 0], ["Zn", "4i", 0, 0.1674, 0], ["Zn", "4j", 0, 0.1737, 0.5], ["Ge", "2c", 0.5, 0, 0.5]], "relaxed_in": "r²SCAN", "starting_structure": "a calculated one from the Alexandria database"}, "ground_state": {"method": "r²SCAN", "program": "our DFT code", "energy_above_hull_meV_per_atom": 68, "magnetic_order": "none"}, "notes_on_the_results": {"notes": ["Within 1.5 eV of the Fermi level the density of states, per eV and atom and averaged over about 0.1 eV, is highest (0.67) at −0.80 eV. It stays above half of that from −1.78 to +1.03 eV, which reaches beyond those 1.5 eV. Within 1.5 eV of the Fermi level it is lowest (0.32) at +1.10 eV.", "The rest of the states lies in shells that aren't named, such as most elements' outer s, or in no orbital, as between the atoms. At the Fermi level it is so large that the named shells are a poor description. Most metals' empty p shells aren't projected on, so their neighbours' counts and shares take in part of that weight."]}, "run_times": {"this_property": ["Our DFT code, r²SCAN single point with density of states, 2 runs (12 atoms, 245 k-points, 1,764-point k-mesh for the density of states): 43 to 45 s each on 16 vCPUs (AMD EPYC).", "Of these, the runs added for the analysis of the shells (methods run: r²SCAN) used 11 vCPU-minutes.", "Of these, the runs added for the analysis of the Fermi level (methods run: r²SCAN) used 12 vCPU-minutes.", "A calculation may also rest on runs that weren't added for it."]}}